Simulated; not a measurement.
{"formula": "CaMg4Rh", "space_group": "Pmma", "property": "relaxed structure and formation energy", "method": {"name": "r²SCAN", "program": "dft", "known_error": "On alloys and other crystals with few anions or none in our tests, it missed measured formation enthalpies by 0.05 eV per atom and volumes by 1.5% on average. Its competing phases and elements may have used one too. Put on one zero, their energies agreed within 0.13 meV per atom in nine of ten, but about one magnetic run in fifty ended in another state."}, "notes": ["A learned potential took the relaxation's first steps, and DFT finished it. No distortion of lower symmetry was looked for, except any that an order of spins or orbitals brings, so the crystal may be unstable against one.", "The hull is built from a list of measured and predicted phases of these elements, in the same method. Most of those were relaxed by a learned potential and then loosely by DFT, which in a few left the potential's cell as it was.", "In our tests the cohesive energies of 22 transition metals missed by 0.4 eV per atom on average, and a compound carries its elements' errors in proportion.", "The states at the Fermi level are averaged over about 0.1 eV.", "A label such as Mg1 counts that element's sites, in the structure's order.", "The formation energy is relative to fcc Ca, hcp Mg and fcc Rh.", "Our list of phases has no other structure of this formula, so none was compared."], "values": {"formation_energy_eV_per_atom": -0.268, "energy_above_hull_meV_per_atom": 16, "cohesive_energy_eV_per_atom": 2.66, "band_gap_eV": 0.0, "states_at_fermi_level_per_eV_per_atom": 0.54, "unenhanced_sommerfeld_coefficient_mJ_per_K2_per_mol_of_atoms": 1.27, "density_g_per_cm3": 2.89, "volume_Å3_per_atom": 23.01, "magnetic_order": "none", "dimensions_of_bonding": 3, "is_polar": false, "nearest_neighbours_Å": {"Mg–Rh": 2.63, "Ca–Rh": 2.97}, "neighbours": {"Ca": "1 Rh at 2.97 Å and 12 Mg at 3.43 to 3.75 Å", "Mg1": "2 Rh at 2.63 Å (180° apart), 8 Mg (4 at 3.04 and 4 at 3.15 Å) and 2 Ca at 3.75 Å", "Mg2": "2 Rh at 2.76 Å, 8 Mg (2 at 2.98, 4 at 3.04 and 2 at 3.41 Å) and 2 Ca at 3.49 Å [distorted cuboctahedron]", "Mg3": "2 Rh at 2.74 Å, 6 Mg at 2.98 to 3.41 Å and 4 Ca (2 at 3.43 and 2 at 3.59 Å)", "Rh": "8 Mg (2 at 2.63, 4 at 2.74 and 2 at 2.76 Å) and 1 Ca at 2.97 Å"}, "lowest_mixture_of_other_formulas": [{"formula": "CaMg2Rh", "space_group": "Pnma", "share_of_atoms": 0.455, "formation_energy_eV_per_atom": -0.385, "structure_is_by_analogy": true}, {"formula": "Mg44Rh7", "space_group": "F-43m", "share_of_atoms": 0.386, "formation_energy_eV_per_atom": -0.228, "structure_is_from": "the Materials Project"}, {"formula": "CaMg2", "space_group": "P6_3/mmc", "share_of_atoms": 0.159, "formation_energy_eV_per_atom": -0.131, "structure_is_from": "the Materials Project"}], "energy_above_that_mixture_meV_per_atom": 16}, "structure": {"cell": {"a": 8.676, "b": 4.233, "c": 7.518}, "sites": [["Ca", "2e", 0.25, 0, 0.4074], ["Mg", "2a", 0, 0, 0], ["Mg", "2f", 0.25, 0.5, 0.0379], ["Mg", "4j", 0.0707, 0.5, 0.7005], ["Rh", "2e", 0.25, 0, 0.8023]], "relaxed_in": "r²SCAN", "before_relaxation": {"source": "a calculated one from the Alexandria database", "space_group": "Pmma", "cell": {"a": 8.912, "b": 4.192, "c": 7.469}, "sites": [["Ca", "2e", 0.25, 0, 0.4071], ["Mg", "2a", 0, 0, 0], ["Mg", "2f", 0.25, 0.5, 0.0416], ["Mg", "4j", 0.0699, 0.5, 0.699], ["Rh", "2e", 0.25, 0, 0.8043]]}}, "notes_on_the_results": {"notes": ["The relaxed crystal is itself among the listed phases, one from Alexandria.", "No lower state came from starting with parallel or opposed spins."]}, "run_times": {"relaxation_and_ground_state": ["The learned potential PET-MAD, first guess at the structure, which DFT may not use (12 atoms): 14 s on 4 vCPUs (Intel Xeon).", "r²SCAN single point, 6 runs (12 atoms): from 13 s (112 k-points, light settings) to 40 s (112 k-points, spin-polarised, light settings) on 4 vCPUs (AMD EPYC), summing to 2.5 min.", "r²SCAN single point, 5 runs: from 11 s (12 atoms, 320 k-points) to 18 s (24 atoms, 56 k-points, spin-polarised, light settings) on 16 vCPUs (AMD EPYC), summing to 67 s.", "r²SCAN relaxation (12 atoms, 144 k-points, 6 steps): 13 s on 16 vCPUs (AMD EPYC).", "r²SCAN single point with band energies (12 atoms, 168 k-points, bands at 170 k-points): 14 s on 16 vCPUs (AMD EPYC).", "Together these used 36 vCPU-minutes."]}}